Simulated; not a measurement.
{"formula": "Sc4Zn3In", "space_group": "R-3m", "property": "electric field gradients and quadrupole couplings", "method": {"name": "r²SCAN", "program": "dft", "known_error": "In our tests on 74 crystals, 83 quadrupole couplings of various elements lay typically 10% from the measured ones, and within 25% four times in five, though small ones can be far off."}, "notes": ["The gradients are for atoms at rest. Vzz is the tensor's principal value of largest size. A coupling is the size of eQVzz/h, for the isotope's tabulated quadrupole moment Q (Stone, IAEA, INDC(NDS)-0833, 2021). A site's number counts its element's sites in the structure's order.", "Spin–orbit coupling is left out, which can move the gradients at and beside In. In our tests it moved some heavy elements' by next to nothing, and Bi's in Bi₂Se₃ by over half."], "caution": "Some of these results are doubtful; see the notes after them.", "structure": {"cell": {"a": 4.791, "c": 23.503}, "sites": [["Sc", "6c", 0, 0, 0.12], ["Sc", "6c", 0, 0, 0.3704], ["Zn", "3a", 0, 0, 0], ["Zn", "6c", 0, 0, 0.2496], ["In", "3b", 0, 0, 0.5]], "relaxed_in": "r²SCAN", "starting_structure": "a calculated one from the Alexandria database"}, "values": {"sites": {"Sc1": {"Vzz_1e21_V_per_m2": -0.45, "asymmetry": 0.0, "isotope": "45Sc", "quadrupole_coupling_size_MHz": 2.39, "highest_NQR_line_MHz": 0.513}, "Sc2": {"Vzz_1e21_V_per_m2": 0.44, "asymmetry": 0.0, "isotope": "45Sc", "quadrupole_coupling_size_MHz": 2.36, "highest_NQR_line_MHz": 0.505}, "Zn1": {"Vzz_1e21_V_per_m2": 0.64, "asymmetry": 0.0, "isotope": "67Zn", "quadrupole_coupling_size_MHz": 1.9, "highest_NQR_line_MHz": 0.57}, "Zn2": {"Vzz_1e21_V_per_m2": 0.3, "asymmetry": 0.0, "isotope": "67Zn", "quadrupole_coupling_size_MHz": 0.898, "highest_NQR_line_MHz": 0.27}, "In": {"Vzz_1e21_V_per_m2": -0.22, "asymmetry": 0.0, "Vzz_axis": "along c (towards a neighbouring Sc)", "isotope": "115In", "quadrupole_coupling_size_MHz": 4.09, "highest_NQR_line_MHz": 0.682}}}, "ground_state": {"method": "r²SCAN", "program": "dft", "energy_above_hull_meV_per_atom": 9, "magnetic_order": "none"}, "notes_on_the_results": {"notes": ["By Löwdin's projections, In's p orbital along the axis of Vzz holds 1.07 electrons, and the two across it 1.07 each on average. These counts move charge from anions to cations, so they compare only between sites with like neighbours, and to about 0.03 electron. In our tests an imbalance of under 0.2 electron followed the gradient poorly.", "At Sc1, Sc2, Zn1 and Zn2, a coarser mesh of k-points may change the gradient by up to a quarter, or by 0.04 × 10²¹ V/m² where it is small."]}, "run_times": {"this_property": ["r²SCAN single point with electric field gradients, 2 runs (8 atoms): 9 s (1,323 k-points) and 16 s (2,916 k-points) on 16 vCPUs (AMD EPYC).", "r²SCAN single point (8 atoms, 784 k-points): 28 s on 4 vCPUs (AMD EPYC).", "Together these used 8.5 vCPU-minutes."]}}